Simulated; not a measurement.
{"formula": "SrY2S4", "space_group": "Cmcm", "property": "Bader charges", "method": {"name": "r²SCAN+rVV10, with Bader's analysis of the density", "program": "our DFT code", "known_error": "In our tests on over 100 crystals, our DFT code's and VASP's mean charges of an element differed by 0.01 e in the median, and by about 0.3 e at most, in perchlorates, where our DFT code's match a calculation with all the electrons."}, "notes": ["A Bader charge is not an oxidation state: in a salt it's usually smaller, and in an alloy it also counts how the atoms share the space.", "Our own script averages the atoms' charges, and gives any maximum of the density on a bond between two like atoms of a non-metal or metalloid to those atoms.", "The remaining notes are on the crystal's structure and ground state.", "The gap in r²SCAN+rVV10 is typically 20 to 30% too narrow, by our tests."], "caution": "The crystal's structure or ground state is in some doubt; see the notes after the results.", "values": {"mean_charges_e": {"Sr": 1.55, "Y": 2.03, "S": -1.4}, "mean_basin_volumes_Å3": {"Sr": 18.7, "Y": 14.4, "S": 31.0}}, "structure": {"cell": {"a": 3.956, "b": 12.995, "c": 13.351}, "sites": [["Sr", "4c", 0, 0.1124, 0.25], ["Y", "8f", 0, 0.3657, 0.0692], ["S", "4a", 0, 0, 0], ["S", "4c", 0, 0.4491, 0.25], ["S", "8f", 0, 0.2701, 0.615]], "relaxed_in": "r²SCAN+rVV10", "starting_structure": "a calculated one from the Alexandria database"}, "ground_state": {"method": "r²SCAN+rVV10", "program": "our DFT code", "energy_above_hull_meV_per_atom": 15, "magnetic_order": "none"}, "notes_on_the_results": {"notes": ["The remaining notes are on the crystal's structure and ground state.", "The crystal lies 15 meV per atom above another structure of this formula, one from the Materials Project in space group Pnma."]}, "run_times": {"this_property": ["Our DFT code, r²SCAN+rVV10 single point with Bader charges (14 atoms, 180 k-points): 12 s on 16 vCPUs (AMD EPYC)."]}}